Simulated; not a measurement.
{"formula": "YbPtAs", "space_group": "P6_3/mmc", "property": "Bader charges", "method": {"name": "r²SCAN, with Bader's analysis of the density", "program": "our DFT code", "known_error": "In our tests on over 100 crystals, our DFT code's and VASP's mean charges of an element differed by 0.01 e in the median, and by about 0.3 e at most, in perchlorates, where our DFT code's match a calculation with all the electrons."}, "notes": ["A Bader charge is not an oxidation state: in a salt it's usually smaller, and in an alloy it also counts how the atoms share the space.", "Our own script averages the atoms' charges, and gives any maximum of the density on a bond between two like atoms of a non-metal or metalloid to those atoms.", "Electrons between the atoms, as in an electride, count as an atom's unless the density has a maximum there.", "The values leave out spin–orbit coupling.", "The remaining notes are on the crystal's structure and ground state.", "r²SCAN binds trivalent Yb too weakly, by about 0.6 eV for each Yb atom beyond its usual error, and divalent YbCl₂ by 0.4, in our tests against measurement. It also puts Yb's filled 4f levels too high, which narrows the gap of a compound of divalent Yb or closes it."], "caution": "The crystal's structure or ground state is in some doubt; see the notes after the results.", "values": {"mean_charges_e": {"Yb": 1.61, "Pt": -1.06, "As": -0.55}, "mean_basin_volumes_Å3": {"Yb": 15.4, "Pt": 24.5, "As": 21.4}}, "structure": {"cell": {"a": 4.236, "c": 15.804}, "sites": [["Yb", "2a", 0, 0, 0], ["Yb", "2b", 0, 0, 0.25], ["Pt", "4f", "1/3", "2/3", 0.127], ["As", "4f", "1/3", "2/3", 0.623]], "relaxed_in": "r²SCAN", "starting_structure": "a calculated one from the Materials Project"}, "ground_state": {"method": "r²SCAN", "program": "our DFT code", "energy_above_hull_meV_per_atom": 0, "magnetic_order": "antiferromagnetic"}, "notes_on_the_results": {"notes": ["The remaining notes are on the crystal's structure and ground state.", "DFT often gives a metal weak moments that the real one lacks, so this one's may not be real.", "Spin–orbit coupling takes the ground state's density of states at the Fermi level from 1.39 to 2.31 per eV per atom. So large a change may come from a sharp peak, and is then unreliable.", "Spin–orbit coupling takes the ground state's largest spin moment from 0.36 to 0.22 μB."]}, "run_times": {"this_property": ["Our DFT code, r²SCAN single point with Bader charges, with its SCF unconverged (24 atoms, 288 k-points, spin-polarised): 6.5 min on 16 vCPUs (AMD EPYC).", "Our DFT code, r²SCAN single point with Bader charges (24 atoms, 288 k-points, spin-polarised): 37 min on 32 vCPUs (Intel Xeon).", "Together these used 22 vCPU-hours."]}}